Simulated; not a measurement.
{"formula": "AuSb2P", "space_group": "Cm", "property": "Bader charges", "method": {"name": "r²SCAN, with Bader's analysis of the density", "program": "our DFT code", "known_error": "In our tests on over 100 crystals, our DFT code's and VASP's mean charges of an element differed by 0.01 e in the median, and by about 0.3 e at most, in perchlorates, where our DFT code's match a calculation with all the electrons."}, "notes": ["Sites are numbered by element in the order of the structure's list, and are given only where an element's atoms differ by 0.05 e or more.", "A Bader charge is not an oxidation state: in a salt it's usually smaller, and in an alloy it also counts how the atoms share the space.", "Our own script averages the atoms' charges, and gives any maximum of the density on a bond between two like atoms of a non-metal or metalloid to those atoms.", "Electrons between the atoms, as in an electride, count as an atom's unless the density has a maximum there.", "The values leave out spin–orbit coupling."], "structure": {"cell": {"a": 11.898, "b": 3.811, "c": 4.343, "beta": 109.94}, "sites": [["Au", "2a", 0, 0, 0], ["Sb", "2a", 0.2469, 0, 0.1842], ["Sb", "2a", 0.5154, 0, 0.5165], ["P", "2a", 0.7747, 0, 0.8176]], "relaxed_in": "r²SCAN", "starting_structure": "a calculated one from the Alexandria database"}, "values": {"mean_charges_e": {"Au": -0.48, "Sb": 0.5, "P": -0.53}, "charges_of_unlike_sites_e": {"Sb1": 0.57, "Sb2": 0.44}, "mean_basin_volumes_Å3": {"Au": 23.3, "Sb": 23.8, "P": 21.6}}, "ground_state": {"method": "r²SCAN", "program": "our DFT code", "energy_above_hull_meV_per_atom": 118, "magnetic_order": "none"}, "run_times": {"this_property": ["Our DFT code, r²SCAN single point with Bader charges (4 atoms, 2,700 k-points): 30 s on 16 vCPUs (Intel Xeon)."]}}